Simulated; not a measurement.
{"formula": "V", "space_group": "Im-3m", "property": "relaxed structure and ground state", "method": {"name": "HSEsol", "program": "dft", "in_general": "The crystal is relaxed with density functional theory in a plane-wave PAW code, using HSEsol, a hybrid of PBEsol with a quarter of exact exchange at short range, with spin. DFT starts from a learned potential's guess (PET-MAD or PET-OMat) where that lies near the starting structure, and from the starting structure too where the guess goes far. A few collinear magnetic orders are tried wherever a moment survives, and the relaxation keeps the starting symmetry unless such an order lowers it. All this is at 0 K, for perfectly ordered crystals, without zero-point energy, spin–orbit coupling, a Hubbard U or long-range dispersion forces. Here r²SCAN relaxes each crystal first and searches its magnetic orders. HSEsol then relaxes it again on a coarser k-mesh, and its energy is corrected to the usual mesh by the change that r²SCAN shows between the two. In HSE06, where we tested it, that leaves an error of about 2 meV per atom in an insulator, and up to 20 in a metal. Where both functionals give a crystal no moments and a gap of over 0.15 eV, and r²SCAN shows that the coarser mesh displaces its structure, that is corrected in the same way.", "caveats": ["In a magnetic alloy or element, HSEsol has several states of the d orbitals, and one of lower symmetry may lie below this one. In our tests in HSE06 one did in four of eight such metals, by 0.04 to 0.21 eV per atom.", "HSEsol keeps HSE06's screening length, which HSE06's authors chose partly by its agreement with 13 solids' measured band gaps."]}, "notes": ["In a magnetic alloy or element, HSEsol has several states of the d orbitals, and one of lower symmetry may lie below this one. In our tests in HSE06 one did in four of eight such metals, by 0.04 to 0.21 eV per atom.", "HSEsol began from r²SCAN's result, and ran on a coarser k-mesh. Its energy is corrected to the usual mesh by the change that r²SCAN shows between the two, which in a metal leaves it uncertain by 5 to 20 meV per atom."], "structure": {"cell": {"a": 2.954}, "sites": [["V", "2a", 0, 0, 0]], "relaxed_in": "HSEsol", "starting_structure": "a measured one from the Crystallography Open Database", "before_relaxation": {"space_group": "Im-3m", "cell": {"a": 3.026}, "sites": [["V", "2a", 0, 0, 0]]}}, "values": {"volume_Å3_per_atom": 12.89, "density_g_per_cm3": 6.56, "formation_energy_eV_per_atom": 0.0, "band_gap_eV": 0.0, "magnetic_order": "ferromagnetic", "net_spin_moment_μB_per_formula_unit": 0.68, "largest_atomic_spin_moment_μB": 0.55}, "measured": ["Measured at 300 K: a = 3.026 Å (Evans et al., Inorganic Chemistry, 2009; COD 4302557). The relaxed volume is 7.0% smaller."], "notes_on_the_results": {"notes": ["Relaxed V: space group Im-3m, 1 atom in the primitive cell, 12.89 Å³ per atom, 6.56 g/cm³", "Neighbours: V has 14 V (8 at 2.56 and 6 at 2.95 Å).", "Formation energy: 0.000 eV per atom, from bcc V (space group Im-3m, ferromagnetic in the lowest state that our search found in HSEsol, unlike the real metal).", "Magnetism: ferromagnetic, with a net moment of 0.68 μB per formula unit (μ₀M = 0.611 T). The moments within atomic spheres, whose radii are about 0.4 of each atom's shortest bond and so grow with it, are V 0.55 μB. r²SCAN gives smaller moments or none. These came from a start with parallel high spins in HSEsol, which ended 29 meV per atom below its run from r²SCAN's state, before any atom moved. Opposed spins of that size weren't tried, so they may lie lower.", "r²SCAN had relaxed the crystal to 13.26 Å³ per atom.", "Band gap (HSEsol): none, so it is a metal."]}, "run_times": {"this_calculation": ["r²SCAN single point, 11 runs: from 1 s (1 atom, 9×9×9 k-mesh, spin-polarised) to 13 s (1 atom, 26×26×26 k-mesh, spin-polarised) on 4 vCPUs (AMD EPYC), summing to 57 s.", "r²SCAN relaxation, 5 runs (1 atom): from 7 s (19×19×19 k-mesh, spin-polarised, 3 steps) to 57 s (26×26×26 k-mesh, spin-polarised, 4 steps) on 4 vCPUs, summing to 98 s.", "HSEsol single point, 3 runs (1 atom, 15×15×15 k-mesh): from 35 s to 2.0 min (spin-polarised) on 16 vCPUs (Intel Xeon), summing to 4.5 min.", "HSEsol relaxation, 2 runs (1 atom, 15×15×15 k-mesh, 4 steps): 99 s and 4.2 min (spin-polarised) on 16 vCPUs (Intel Xeon).", "Together these used 2.9 vCPU-hours."]}}